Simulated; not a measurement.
{"formula": "ZnAl2O4", "space_group": "Fd-3m", "property": "point defect", "of": {"defect": "interstitial O"}, "method": {"name": "HSE06 supercell at one k-point, with the atoms relaxed from where r²SCAN left them after a search in PBEsol, and corrected for its size, with r²SCAN's changes of energy in a larger supercell of 182 atoms", "program": "VASP 6.6.1, with our DFT code for the band gap and the permittivities, and pydefect 0.10.1 for the correction", "known_error": "This sort of defect wasn't checked systematically, but donors' levels deeper than 0.1 eV were 0.3 eV from measured ones on average, and anion vacancies' 0.5 eV; it binds localised holes less deeply than our study in r²SCAN, by up to 2 eV in the widest gaps; those tests had no larger supercell and no relaxation in the hybrid."}, "notes": ["Each charge's spin was chosen at a k-point that splits degenerate levels, and in PBEsol unless another came close there, so a higher one may be the true one. Only its likeliest places were calculated, so a lower one may have been missed. Only the nearest neighbours are listed, so longer bonds may be left out.", "The remaining notes are on the crystal's structure and ground state.", "The gap in r²SCAN is typically 20 to 30% too narrow, by our tests."], "caution": "Some of these results are doubtful; see the notes after them.", "values": {"host_band_gap_eV": 5.99, "stable_charges": [1, 0, -2], "further_charges_may_be_stable": true, "transition_levels": [{"charges": "+1/0", "above_valence_band_eV": 0.86, "below_conduction_band_eV": 5.12}, {"charges": "0/-2", "above_valence_band_eV": 4.2, "below_conduction_band_eV": 1.78}]}, "structure": {"origin_choice": 2, "cell": {"a": 8.079}, "sites": [["Zn", "8a", 0.125, 0.125, 0.125], ["Al", "16d", 0.5, 0.5, 0.5], ["O", "32e", 0.2641, 0.2641, 0.2641]], "relaxed_in": "r²SCAN", "starting_structure": "a measured one from the Crystallography Open Database"}, "ground_state": {"method": "r²SCAN", "program": "our DFT code", "energy_above_hull_meV_per_atom": 0, "magnetic_order": "none"}, "notes_on_the_results": {"notes": ["Charges from +2 to −2 were calculated, in a supercell of 84 atoms whose images lie 9.9 Å apart. There, at one mean-value k-point, away from Γ, VASP relaxed 19 defect structures with PBEsol, and then, with r²SCAN, the best at each charge that the defect held. A relaxation stops, often at its first step in the second functional, once it is predicted to gain under 4 meV more in the first or 8 meV in the second, and that gain is counted. One that runs out of steps may have up to 50 meV left. The size correction (after Kumagai and Oba) uses a static permittivity of 8.6.", "VASP then relaxed the perfect cell and six of the defect's structures in HSE06, on the same lattice. The perfect cell's atoms hardly moved. The valence-band top is the perfect cell's highest level, moved by r²SCAN's step from its k-point to the true top, and the gap of 6.0 eV is HSE06's by our DFT code.", "With r²SCAN, VASP also relaxed the states that are stable or nearly so in a larger supercell, of 182 atoms whose images lie 12.8 Å apart, and corrected them likewise. That changed their energies by 0.00 eV at +1, −0.02 eV at 0, −0.11 eV at −1 and −0.29 eV at −2. HSE06 wasn't run in that cell, and its energies at those charges are given the same changes. A still larger cell might move a level by up to as much again, either way.", "As the Fermi level rises through the gap, the defect's charge goes from +1 to 0, then −2. (+1/0) lies 0.86 eV above the valence-band top and 5.12 eV below the conduction-band bottom. (0/−2) lies 4.20 eV above the valence-band top and 1.78 eV below the conduction-band bottom. It takes more than one electron at once (negative U), and there the charge −1 lies 0.17 eV higher.", "Counting from the valence-band top, the study from r²SCAN's energies, in the same gap, has (+1/0) at 1.05 eV; (0/−1) unsettled at 3.87 eV; (−1/−2) at 4.52 eV. That study's energy at a charge of −1 isn't plain r²SCAN's, whose self-interaction tends to spread a carrier. The trapped hole's energy is taken from its orbital, as calculated in the same structure without that carrier.", "At a charge of −2, it has 2 Al at 1.74 to 1.87 Å and 2 Zn at 1.98 to 2.04 Å, and one O atom has moved 1.2 Å away from it. At a charge of 0, it has 1 O at 1.41 Å. At a charge of +1, with one unpaired electron and 86% of the atoms' spin on two O, it has 1 O at 1.31 Å.", "At a charge of +2 the run of a structure that isn't among the stable ones in r²SCAN didn't finish soundly, and is left out.", "The defect's own relaxation in HSE06 gained 0.10 eV at +1, 0.03 eV at 0, 0.04 eV at −1 and 0.01 eV at −2. With self-interaction taken out, the study in r²SCAN traps a hole 4.52 eV from the valence-band top, at a charge of −1. Methods can differ by half an eV or more on such a carrier, even on one structure.", "The following capture's numbers are only for information, and aren't settled, since one of its two states isn't counted as stable. At a charge of −1 the defect can capture an electron from the conduction-band bottom, which frees 1.96 eV. The atoms then move, by 2.4 amu^½ Å in mass-weighted distance, and give 2.11 eV to phonons, which is more than that, so it gives off no light. Of that relaxation, 0.44 eV is the correction for the cell's size, mostly for the ions' polarisation beyond it. The motion and its forces are only those within the cell. By the forces that set off that motion, the phonons' mean energy is 83 meV, and so the Huang–Rhys factor is 25. The two states' parabolas cross 0.00 eV up, which is the classical barrier to capture without light. Any error in HSE06's gap passes into these energies. This capture is at the level (−1/−2), 4.03 eV above the valence-band top and 1.96 eV below the conduction-band bottom. That isn't among the levels above, since the state at a charge of −1 misses being stable by 0.17 eV where it comes nearest. In that state, with one unpaired electron and 85% of the atoms' spin on two O, it has 2 Al at 1.78 to 1.98 Å, 1 O at 1.93 Å and 1 Zn at 2.00 Å, and one O atom has moved 1.0 Å away from it.", "HSE06 often makes so wide a gap too narrow, by a few tenths of an eV or, in the widest, by over 2 eV, so levels may lie further from one edge or both than is given, and one just inside the true gap may be missed."]}, "run_times": {"this_property": ["Our DFT code, r²SCAN single point (14 atoms, 4×4×4 k-mesh): 7 s on 4 vCPUs (Intel Xeon Platinum 8488C).", "Our DFT code, HSE06 single point (14 atoms, 4×4×4 k-mesh): 12 s on 16 vCPUs (AMD EPYC).", "Our DFT code, r²SCAN single point with band energies (14 atoms, 5×5×5 k-mesh, bands at 4 k-points): 7 s on 4 vCPUs (AMD EPYC).", "Our DFT code, r²SCAN DFPT Γ-point phonons, permittivity and Born charges with their ground state (14 atoms, 4×4×4 k-mesh, further k-points of its own for the field's response): 27 s on 4 vCPUs (Intel Xeon 6975P-C).", "pydefect, finite-size charge corrections, 33 runs: 2 to 5 s each on 4 vCPUs, summing to 81 s.", "Its runs, timed or not, include those on the perfect crystal, and the semilocal search for the defect's structures."]}}